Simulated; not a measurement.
{"film": "IrAl", "face": "IrAl(110)", "precursor": "IrCl(CO)3", "co_reactants": ["Al(CH3)3", "H2"], "about": "A calculated cycle of thermal atomic layer deposition (ALD), in growth on one face of the film itself, so it says nothing of nucleation on another material. Its values are calculated, and use a measurement only where they say so. The precursor and the process may never have been tried, and volatility wasn't calculated. * marks an adsorbed species, (g) a gas and (s) a solid. Formulas show which atoms are joined, and no multiple bonds.", "caveat": "In rev-vdW-DF2's tests of this slab with Cl, CO and an adatom, a finer k-mesh than the energies' moved an energy of adsorption by up to 0.04 eV (2.2%), a wider cell (where the site was the same) by 0.02 eV (1.0%), and more held layers by 0.08 eV (4.1%), where the percentages are of those energies' mean size.", "series": ["Thermal ALD on IrAl(110) with Al(CH3)3 and then H2, in which the metal's precursor changes", "Thermal ALD on IrAl(110) from IrCl(CO)3, in which the co-reactant changes", "Thermal ALD from IrCl(CO)3 and Al(CH3)3 and then H2, in which the film or its face changes"], "conditions": "IrCl(CO)3 at 10 Pa for 2 s, then Al(CH3)3 at 100 Pa for 10 s, then H2 at 100 Pa for 10 s, each followed by 5 s in vacuum. Single Al(CH3)3 units are in equilibrium with larger molecules, which are taken to land as such units with no barrier.", "method": {"slab": "The slab was cut from the crystal at rev-vdW-DF2's lattice (a = 3.006 Å), and is 6.5 Å thick, with its lowest 50% of atoms held and Al and Ir outermost. In rev-vdW-DF2 it had the lowest surface energy, by only 1 to 3%, of 8 endings of 5 low-index faces that aren't polar, each in its smallest cell, at chemical potentials midway between those of the film's equilibria with its two neighbouring solids.", "dft": "Plane-wave PAW DFT in our DFT code. Each adsorbed fragment and each step was calculated alone on a slab about 11 to 14 Å wide. Learned potentials proposed poses and paths, and rev-vdW-DF2 gave the structures and the adsorbates' harmonic vibrations. r²SCAN+rVV10, optB88-vdW and RPBE are single points on those. optB88-vdW is close kin to rev-vdW-DF2, so their agreement shows little. RPBE has no dispersion, and can leave a molecule unbound on those structures, which acts as a false barrier to its landing, so its kinetics means little for bulky precursors.", "network": "The steps were listed by rule: the loss of each ligand, the scissions of small fragments, chosen transfers of H and of ligands, and the ways to volatile products. A step outside that list may be faster. A metal complex or silane that any of our cycles doses is taken only in the pose in which it lands, even where a step makes it on the face. Some have a form that is lower by 0.2 to about 2 eV, so such a step can be far too slow. No step here joins C* to C2*, which can matter. The co-reactant by itself runs on all this cycle's steps, which depend on the precursor's ligands, so its own deposit, and whether growth counts as self-limited, can differ greatly between cycles on one face.", "rates": "Harmonic transition-state theory, on the adsorbates' own modes less a saddle's lowest, with those under 50 cm⁻¹ raised to that, and ideal gases with their full entropy. There's no tunnelling, and equivalent paths count once. Diffusion and a molecule's landing in its adsorbed state are assumed to have no barrier. An atom joins or leaves a solid, with no barrier, as a bare adatom. On a flat face a lone one usually lies well above the solid, so the last ligand may leave more easily at a real step or island. A metal atom can also do so with one of the face's O, as at a kink, and in a further run with one halogen. Either can give etching, which may or may not be real. Where DFT's layers of a compound film's own elements, or of Al or Zn, gather into islands, atoms also pass straight between those and the solids, which can speed etching as well as growth, though a step's values are a lone adatom's. Other atoms first have to leave theirs.", "simulation": "Our own mean-field rate equations, with 15 sites a nm² and nothing fitted to measurements, ran from the clean face for up to 100 cycles. Residues can go on building up for thousands, so even a growth that isn't marked as still changing may later fall, or stop. By-products never return, one with a metal, Si or B but no C or H leaves no faster than its vapour pressure in that functional allows (where it isn't also a reactant, and the calculated solids and 100 Pa of O2 can make it up; RPBE's is often many powers of ten above the others', and can give false etching), and the face keeps its structure. In a cycle, residues stay on top and block the face, and a solid that their chemical potentials favour is only noted. The precursor was also run by itself, on the steps that all its cycles on this face share, and once more with its metal's carbides, nitrides, oxides and phosphides free to grow and one atomic layer of the film within reach. Any carbon of its own can also become graphite, with no barrier, in a third such run, and in no other. In those three its own O, and its N except on a nitride, are crowded as its other fragments are. No other solid has a surface of its own, so the model can miss the growth of an oxide that ends a real window. The cycles ended sooner only where they repeated exactly, or were very slow to integrate. Any others are marked as still changing if their deposit varied by over 5% plus 0.005 atoms a nm² in the last 30, unless they swing. A swing's mean can depend on the time steps. The metal and each calculated compound of the film's two elements can grow, with no barrier to nucleation or to mixing, though a bare metal atom reaches a compound only through its pure solid, and one atomic layer of the earlier film can react in each cycle, or in the whole of a reactant's run by itself. Many windows rest on that depth. Bare foreign adatoms that are under 1e-20 a site name no solid, unless the face also holds islands of them, or bare carbon chains. A gas whose solids weren't calculated is assumed to have another halide's vapour pressure: IrCl3 takes IrI3's. In rev-vdW-DF2 at 300 °C, 37 pairs of one metal's like chlorides, bromides and iodides, of which at least one was under 100 Pa, differed by a mean 0.8 powers of ten (6% of the free energy of vaporisation), and Mo's and Rh's fluorides by up to 4.", "crowding": "A fragment's binding weakens as in DFT's layers of it, or of one with the same two or more atoms other than H, and steeply beyond the densest, which a small cell can make too sharp for a large ligand. Any other, and NH3, is raised by the layer's spreading pressure times its van der Waals footprint, and if it's volatile by at most its binding. Any attraction in DFT's layers is left out, unless single atoms gather into islands. A gas with a calculated vapour pressure counts as volatile above 1e-4 Pa, a sharp switch that can itself start or stop the growth. Only this cycle's own layers lend their curves, so another cycle on this face may crowd the same fragment differently. A molecule that may lie on top of the layer takes almost no room, so one that evaporates slowly can pile up past a layer. A metal complex's saddle is raised as its reactants are, and any other by the mean of its two sides. There are no hydrogen bonds between unlike species, so NH3 and H2O are hindered too much. In 5678 of our rev-vdW-DF2 calculations of a fragment or a saddle in a layer of another, made after this rule was chosen, the mean rise was 0.52 eV, and 0.80 eV by this rule, whose mean error was 0.50 eV (77% of the rises' mean size). 40% of those layers were of O, CO, Cl or F, and 75% on pure metals. A full layer can jam, since a step's products need their whole size in it, which can give a false lack of growth. Growth can be very sensitive to those sizes: making one residue 7% smaller cut one cycle's a hundredfold, and giving fragments that differ only in H their own sizes, in place of one, moved some onsets by over 200 K, in several functionals alike. The model also assumes that H crowds only H, that bare metal atoms crowd only each other, that a co-reactant's own O, N, halogen, Si, B, Al or Zn species crowd only each other (but for O beside a halide or oxide precursor), and that all the rest crowd each other. In DFT's layers those groups do crowd each other. The assumption stands in for a real layer's defects and for reactions on top of it, so the groups' amounts can add up to more than a real face holds. One further run has a single group."}, "checks_against_measurements": ["This model missed our pass mark against published processes (70% of each outcome right, and temperatures within 50 K, better than guessing their median and 75% in order). So did an earlier version, whose cases guided its changes. It ran at its own doses, on flat faces, and is fitted to no case, but wasn't built blind to any. Growth counted, self-limited or not, at any temperature that the paper tried, unless one foreign solid stayed favoured. The figures are rev-vdW-DF2's. Its new cases are too few for a pass. Of 6 processes that grew the metal, it grew it in 3, but all of those are just old cases with one more dose. In 6 that grew an oxide or a nitride, it grew no metal, but nothing else either. For 7 precursors, its temperatures of decomposition were a mean 219 K from the published ones (42% of the absolute temperature; +162 K with its sign), or 120 K (23%; +40 K) if their carbon can become graphite, against 85 K for guessing their median. Many of the published ones are only upper bounds, and one is disputed. On the old cases, which are no test of the changes, it grew the metal in 19 of the 24 that did (RPBE in 4, and rev-vdW-DF2 in 2 if every adsorbate crowds every other), and wrongly in 3 of the 11 that didn't. It was off by 78 K (16%; +58 K) in 18 lowest reported temperatures of growth, against 47 K for guessing, and by 267 K (50%; +255 K) in 8 of decomposition, or 126 K (24%; +37 K) with graphite, against 86 K. Temperatures outside 50 to 650 °C count as those ends, and without graphite 9 of the 15 precursors didn't decompose below 650 °C. Most of the processes that grew the metal burn the ligands of Ru, Rh or Ir, and none confirms the model's growth from a chloride, or of a silicide or an aluminide.", "Against the tabulated enthalpies of 26 whole reactions of 12 precursors (halides, carbonyls and RuO₄), for each molecule of precursor, the mean absolute error was 1.57 eV (47% of the mean size) in rev-vdW-DF2, 1.59 (47%) in r²SCAN+rVV10, 1.94 (57%) in optB88-vdW and 1.76 (52%) in RPBE. Every one was too far uphill in every method, so the methods' spread doesn't show this error. VASP repeated three of them in all but RPBE, and was a further 0.05 to 0.36 eV uphill (2% to 13% of the error). In rev-vdW-DF2, 93 differences between them of over 0.3 eV (5.1 on average) were 15% off, and 95% had the right sign. So rev-vdW-DF2 missed our pass mark (0.5 eV and 15%). For 3 that burn two precursors' ligands, the mean absolute error was 5.53 eV (8.9% of the mean size) in rev-vdW-DF2, 4.46 (7.1%) in r²SCAN+rVV10, 5.67 (9.1%) in optB88-vdW and 4.88 (7.8%) in RPBE. So rev-vdW-DF2 missed our pass mark (the same).", "Against 15 barriers of small molecules on Ru, Rh, Ir and NiAl, derived from measurements (three are those of functionals that match molecular beams, one of them RPBE), the mean absolute error was 0.41 eV (46% of the mean size) in rev-vdW-DF2, 0.50 (55%) in r²SCAN+rVV10, 0.35 (39%) in optB88-vdW and 0.16 (18%) in RPBE. On average rev-vdW-DF2 put the 7 from the gas 0.56 eV (77%) too low, the 5 splittings on the surface 0.29 eV (31%) too low and the 3 recombinations 0.28 eV (22%) too high. In rev-vdW-DF2, 29 differences between them of over 0.2 eV (0.87 on average) were 58% off, and 86% had the right sign. So rev-vdW-DF2 missed our pass mark (0.2 eV and 25%, with differences under 50% off and 85% right in sign). RPBE met it. Trends between faces are barely tested. No measured case had a halogen, a precursor or a large ligand, or was on Mo or a silicide.", "Against 9 binding energies of H, O and small molecules on Ru, Rh and Ir, derived from measurements, the mean absolute error was 0.33 eV (29% of the mean size) in rev-vdW-DF2, 0.49 (43%) in r²SCAN+rVV10, 0.33 (29%) in optB88-vdW and 0.29 (25%) in RPBE. In rev-vdW-DF2, all of them were too strong. RPBE's error is mostly that of NH₃ and two alkanes, which it binds too weakly or not at all. In rev-vdW-DF2, 7 differences between them of over 0.2 eV (0.61 on average) were 25% off, and 100% had the right sign. So rev-vdW-DF2 missed our pass mark (0.2 eV and 25%, with differences under 50% off and 85% right in sign). Trends between faces are barely tested. No measured case had a halogen, a precursor or a large ligand, or was on Mo or a compound."], "this_network": {"fragments": 66, "steps": {"with a saddle": 94, "with no saddle on their lowest proposed path": 4, "with an estimated top": 8, "dropped, since a fragment of theirs falls apart by itself": 2, "left out for want of a value": 1}, "layers": 15, "left_out": ["HCl* + O* → OH* + Cl*"]}, "how_steps_are_given": "Each functional's list is the reaction energy and the barrier (electronic, in eV), and log10 of the rate constant per second at 200, 300 and 400 °C. All are for the bare face, and count from reactants that lie apart, so crowding changes them. A rate is the constant times each reactant's coverage, and a landing's is for one site at its dose's pressure. The bonds and the prefactor are rev-vdW-DF2's, and the prefactor goes with the electronic barrier at 300 °C. The lists of fastest steps rank only scissions, chosen transfers and desorption, and not additions or most other reverse steps, which may be faster.", "cycle": {"simulation": "rev-vdW-DF2's at 150 °C", "outcome": "self-limited growth, off the film's composition, with solid Al2O3 favoured", "its last cycle's balance for each Ir atom, to two figures, without traces but with side reactions, which an endless supply of gas can make huge": "IrCl(CO)3(g) + 0.84 Al(CH3)3(g) → 0.051 IrAl(s) + 0.95 Ir(s) + 0.58 Al(CH3)2Cl(g) + 0.21 Al(CH3)Cl2(g) + 0.28 C2H4(g) + 3 CO(g) + 0.088 H2(g) + 0.52 CH4(g)", "route": "One closed route along that cycle's net flows, for one unit of Ir. Others run beside it, so its net reaction needn't be the balance.", "net": {"reaction": "IrCl(CO)3(g) + Al(CH3)3(g) + 1/2 H2(g) → Ir(s) + Al(CH3)2Cl(g) + 3 CO(g) + CH4(g)", "electronic energy, and free energy at 200, 300 and 400 °C with each gas at 1 bar, in eV": {"rev-vdW-DF2": [0.07, -1.56, -1.88, -2.2], "r²SCAN+rVV10": [0.07, -1.56, -1.88, -2.2], "optB88-vdW": [0.08, -1.54, -1.87, -2.18], "RPBE": [0.18, -1.44, -1.77, -2.08]}, "agreement": "The functionals agree on the sign at 300 °C, where they differ by up to 0.11 eV, or 6% of its mean size.", "by_other_methods": {"about": "Enthalpy at 298 K, partly from measurement. The gases and the solid's free atoms are in each method, in Gaussians, with rev-vdW-DF2's vibrations. The atoms condense by their elements' measured enthalpies of sublimation (CRC Handbook, 2000), and a compound forms from its elements in rev-vdW-DF2. It has no spin–orbit coupling, whose lowering of a heavy atom would put deposition further downhill. No rate or simulation uses it. Against the tabulated enthalpies of 12 reductions of gaseous halides and oxides by H₂, the mean absolute error was 0.46 eV (20% of the mean size) in ωB97M-V, 0.55 (23%) in ωB97M(2) and 0.35 (15%) in CCSD(T). So ωB97M-V missed our pass mark (0.5 eV and 15%). On the 26 reactions by which the slabs' methods were checked, the mean absolute error was 0.72 eV (21% of the mean size) in ωB97M-V, 0.85 (25%) in ωB97M(2) and 0.32 (9.4%) in CCSD(T). On the 3 that burn ligands, the mean absolute error was 1.68 eV (2.7% of the mean size) in ωB97M-V, 1.68 (2.7%) in ωB97M(2) and 0.32 (2.1%) in CCSD(T) (on the 1 that gave a value). No scored case had Rh or Ir.", "enthalpy_at_25_°C_eV": {"CCSD(T)": -0.51, "ωB97M-V": -0.75, "ωB97M(2)": 0.0}}}, "doses": [{"dose": "IrCl(CO)3", "sum": "IrCl(CO)3(g) + Al(CH3)* → Ir(s) + 1/2 Al(CH3)2Cl(g) + 1/2 AlCl* + 3 CO(g)", "steps": [{"step": "IrCl(CO)3(g) → IrCl(CO)3*", "rev-vdW-DF2": [-3.05, 0.0, 3.7, 3.6, 3.6], "r²SCAN+rVV10": [-3.49, 0.0, 3.7, 3.6, 3.6], "optB88-vdW": [-2.91, 0.0, 3.7, 3.6, 3.6], "RPBE": [-1.36, 0.0, 3.7, 3.6, 3.6]}, {"step": "IrCl(CO)3* → Ir(CO)3* + Cl*", "note": "Its lowest proposed path had no saddle. Any further barrier is the height of a pose on that path over the lowest one.", "rev-vdW-DF2": [-0.59, 0.0, 13.0, 13.1, 13.1], "r²SCAN+rVV10": [-0.55, 0.0, 13.0, 13.1, 13.1], "optB88-vdW": [-0.61, 0.0, 13.0, 13.1, 13.1], "RPBE": [-0.77, 0.0, 13.0, 13.1, 13.1], "log10_prefactor": 13.1}, {"step": "Ir(CO)3* → Ir(CO)2* + CO*", "rev-vdW-DF2": [-0.51, 0.12, 11.4, 11.6, 11.8], "r²SCAN+rVV10": [-0.62, 0.09, 11.7, 11.9, 12.0], "optB88-vdW": [-0.56, 0.11, 11.5, 11.7, 11.9], "RPBE": [-0.68, 0.1, 11.6, 11.8, 12.0], "bonds_at_the_saddle": "Ir–C 2.55 Å", "log10_prefactor": 12.7}, {"step": "Ir(CO)2* → Ir(CO)* + CO*", "rev-vdW-DF2": [0.03, 0.57, 6.6, 7.6, 8.3], "r²SCAN+rVV10": [0.0, 0.54, 6.9, 7.8, 8.5], "optB88-vdW": [0.04, 0.63, 5.9, 7.1, 7.8], "RPBE": [0.02, 0.74, 4.8, 6.1, 7.0], "bonds_at_the_saddle": "Ir–C 2.59 Å", "log10_prefactor": 12.6}, {"step": "Ir(CO)* → Ir* + CO*", "rev-vdW-DF2": [0.16, 0.66, 5.6, 6.8, 7.7], "r²SCAN+rVV10": [0.14, 0.62, 6.0, 7.2, 8.0], "optB88-vdW": [0.18, 0.73, 4.9, 6.2, 7.2], "RPBE": [0.21, 0.85, 3.6, 5.1, 6.2], "bonds_at_the_saddle": "Ir–C 2.38 Å", "log10_prefactor": 12.6}, {"step": "Al(CH3)* + Cl* → Al(CH3)Cl*", "rev-vdW-DF2": [-0.1, 0.09, 10.8, 11.0, 11.1], "r²SCAN+rVV10": [-0.02, 0.12, 10.5, 10.8, 10.9], "optB88-vdW": [-0.18, 0.05, 11.3, 11.4, 11.4], "RPBE": [-0.16, 0.09, 10.8, 11.0, 11.1], "bonds_at_the_saddle": "Al–Cl 2.67 Å", "log10_prefactor": 11.8}, {"step": "Al(CH3)Cl* → AlCl* + CH3*", "times": "1/2", "note": "Its lowest proposed path had no saddle. Any further barrier is the height of a pose on that path over the lowest one.", "rev-vdW-DF2": [-0.11, 0.36, 8.8, 9.5, 10.0], "r²SCAN+rVV10": [-0.19, 0.21, 10.3, 10.8, 11.1], "optB88-vdW": [-0.04, 0.49, 7.3, 8.2, 8.9], "RPBE": [-0.11, 0.47, 7.6, 8.5, 9.1], "log10_prefactor": 12.6}, {"step": "Al(CH3)Cl* + CH3* → Al(CH3)2Cl*", "times": "1/2", "note": "Its top isn't a converged saddle, but is held where a learned potential's was.", "rev-vdW-DF2": [0.21, 0.38, 8.8, 9.5, 10.0], "r²SCAN+rVV10": [0.16, 0.39, 8.7, 9.4, 9.9], "optB88-vdW": [0.23, 0.35, 9.1, 9.7, 10.1], "RPBE": [0.32, 0.36, 8.3, 9.0, 9.4], "log10_prefactor": 12.8}, {"step": "Al(CH3)2Cl* → Al(CH3)2Cl(g)", "times": "1/2", "rev-vdW-DF2": [1.93, 1.93, -1.3, 2.1, 4.5], "r²SCAN+rVV10": [2.2, 2.2, -4.2, -0.3, 2.4], "optB88-vdW": [1.87, 1.87, -0.6, 2.7, 4.9], "RPBE": [0.87, 0.87, 10.0, 11.4, 12.4], "log10_prefactor": 19.1}, {"step": "CO* → CO(g)", "times": "3", "rev-vdW-DF2": [2.19, 2.19, -6.7, -2.8, -0.1], "r²SCAN+rVV10": [2.42, 2.42, -9.0, -4.7, -1.7], "optB88-vdW": [2.11, 2.11, -5.8, -2.0, 0.6], "RPBE": [1.85, 1.85, -3.1, 0.2, 2.5], "log10_prefactor": 16.5}, {"step": "Ir* → Ir(s)", "reaction_energy_eV": {"rev-vdW-DF2": -1.71, "r²SCAN+rVV10": -1.82, "optB88-vdW": -1.55, "RPBE": -1.53}}]}, {"dose": "Al(CH3)3", "sum": "Al(CH3)3(g) + 1/2 AlCl* + H* → 1/2 Al(CH3)2Cl(g) + Al(CH3)* + CH4(g)", "steps": [{"step": "Al(CH3)3(g) → Al(CH3)3*", "rev-vdW-DF2": [-1.81, 0.0, 5.0, 4.9, 4.9], "r²SCAN+rVV10": [-2.07, 0.0, 5.0, 4.9, 4.9], "optB88-vdW": [-1.77, 0.0, 5.0, 4.9, 4.9], "RPBE": [-0.77, 0.0, 5.0, 4.9, 4.9]}, {"step": "Al(CH3)3* → Al(CH3)2* + CH3*", "note": "Its lowest proposed path had no saddle. Any further barrier is the height of a pose on that path over the lowest one.", "rev-vdW-DF2": [-0.26, 0.0, 13.0, 13.1, 13.1], "r²SCAN+rVV10": [-0.34, 0.0, 13.0, 13.1, 13.1], "optB88-vdW": [-0.17, 0.0, 13.0, 13.1, 13.1], "RPBE": [-0.28, 0.0, 13.0, 13.1, 13.1], "log10_prefactor": 13.1}, {"step": "Al(CH3)2* → Al(CH3)* + CH3*", "rev-vdW-DF2": [-0.39, 0.22, 11.0, 11.3, 11.6], "r²SCAN+rVV10": [-0.37, 0.15, 11.7, 11.9, 12.1], "optB88-vdW": [-0.41, 0.28, 10.4, 10.8, 11.1], "RPBE": [-0.46, 0.29, 10.2, 10.7, 11.0], "bonds_at_the_saddle": "Al–C 3.54 Å", "log10_prefactor": 13.2}, {"step": "AlCl* + CH3* → Al(CH3)Cl*", "times": "1/2", "note": "Its lowest proposed path had no saddle. Any further barrier is the height of a pose on that path over the lowest one.", "rev-vdW-DF2": [0.11, 0.46, 7.5, 8.3, 9.0], "r²SCAN+rVV10": [0.19, 0.39, 8.2, 9.0, 9.5], "optB88-vdW": [0.04, 0.53, 6.8, 7.8, 8.5], "RPBE": [0.11, 0.58, 6.3, 7.3, 8.1], "log10_prefactor": 12.4}, {"step": "Al(CH3)Cl* + CH3* → Al(CH3)2Cl*", "times": "1/2", "values": "as above"}, {"step": "Al(CH3)2Cl* → Al(CH3)2Cl(g)", "times": "1/2", "values": "as above"}, {"step": "CH3* + H* → CH4*", "rev-vdW-DF2": [0.08, 0.73, 4.5, 5.8, 6.8], "r²SCAN+rVV10": [0.18, 0.71, 4.7, 6.0, 6.9], "optB88-vdW": [0.0, 0.77, 4.1, 5.5, 6.5], "RPBE": [-0.23, 0.7, 4.7, 6.1, 7.0], "bonds_at_the_saddle": "C–H 1.48 Å", "log10_prefactor": 12.3}, {"step": "CH4* → CH4(g)", "rev-vdW-DF2": [0.12, 0.12, 11.6, 11.6, 11.6], "r²SCAN+rVV10": [0.14, 0.14, 11.4, 11.5, 11.5], "optB88-vdW": [0.16, 0.16, 11.3, 11.3, 11.4], "RPBE": [-0.05, 0.0, 13.0, 13.1, 12.9], "log10_prefactor": 12.7}]}, {"dose": "H2", "sum": "1/2 H2(g) → H*", "steps": [{"step": "H2(g) → H2*", "times": "1/2", "rev-vdW-DF2": [-0.04, 0.0, 5.8, 5.7, 5.7], "r²SCAN+rVV10": [-0.04, 0.0, 5.8, 5.7, 5.7], "optB88-vdW": [-0.06, 0.0, 5.8, 5.7, 5.7], "RPBE": [0.01, 0.01, 5.8, 5.7, 5.7]}, {"step": "H2* → 2 H*, with no saddle by assumption", "times": "1/2", "note": "Many starts of H2* fell apart as they relaxed on the learned potential PET-MAD, so the simulation lets it split and rejoin with no saddle, beside any path that has one. DFT didn't test that.", "reaction_energy_eV": {"rev-vdW-DF2": -1.2, "r²SCAN+rVV10": -1.43, "optB88-vdW": -1.09, "RPBE": -1.04}}]}]}, "competing_reactions": {"fastest_steps_of_each_reactant_and_ligand": {"IrCl(CO)3*": [{"step": "IrCl(CO)3* + Al* → Ir(CO)3* + AlCl*", "note": "Its top isn't a converged saddle, but is held where a learned potential's was.", "rev-vdW-DF2": [-1.62, 0.05, 13.0, 13.1, 13.1], "r²SCAN+rVV10": [-1.69, 0.14, 12.1, 12.4, 12.6], "optB88-vdW": [-1.69, 0.02, 13.0, 13.1, 13.1], "RPBE": [-2.17, 0.0, 13.0, 13.1, 13.1], "log10_prefactor": 13.6}, {"step": "IrCl(CO)3* → Ir(CO)3* + Cl*", "values": "as above"}, {"step": "IrCl(CO)3* → Ir(CO)2* + CO* + Cl*, with no saddle by assumption", "note": "Many starts of IrCl(CO)3* fell apart as they relaxed on the learned potential PET-MAD, so the simulation lets it split and rejoin with no saddle, beside any path that has one. DFT didn't test that.", "reaction_energy_eV": {"rev-vdW-DF2": -1.09, "r²SCAN+rVV10": -1.17, "optB88-vdW": -1.17, "RPBE": -1.45}}, {"step": "IrCl(CO)3* → IrCl(CO)3(g)", "rev-vdW-DF2": [3.05, 3.05, -13.1, -7.6, -3.7], "r²SCAN+rVV10": [3.49, 3.49, -17.7, -11.4, -6.9], "optB88-vdW": [2.91, 2.91, -11.6, -6.3, -2.6], "RPBE": [1.36, 1.36, 4.9, 7.4, 9.0], "log10_prefactor": 19.3}], "Al(CH3)3*": [{"step": "Al(CH3)3* → Al(CH3)2* + CH3*", "values": "as above"}, {"step": "Al(CH3)3* → Al(CH3)3(g)", "rev-vdW-DF2": [1.81, 1.81, -1.0, 2.1, 4.3], "r²SCAN+rVV10": [2.07, 2.07, -3.7, -0.1, 2.4], "optB88-vdW": [1.77, 1.77, -0.5, 2.5, 4.7], "RPBE": [0.77, 0.77, 10.0, 11.3, 12.1], "log10_prefactor": 18.1}], "H2*": [{"step": "H2* → 2 H*, with no saddle by assumption", "values": "as above"}, {"step": "H2* → H2(g)", "rev-vdW-DF2": [0.04, 0.04, 11.7, 11.6, 11.5], "r²SCAN+rVV10": [0.04, 0.04, 11.7, 11.6, 11.5], "optB88-vdW": [0.06, 0.06, 11.5, 11.5, 11.4], "RPBE": [-0.01, 0.0, 12.2, 12.0, 11.9], "log10_prefactor": 11.9}, {"step": "H2* → 2 H*", "rev-vdW-DF2": [-1.2, 0.11, 10.2, 10.4, 10.5], "r²SCAN+rVV10": [-1.43, 0.03, 11.0, 11.0, 11.1], "optB88-vdW": [-1.09, 0.13, 10.0, 10.2, 10.3], "RPBE": [-1.04, 0.21, 9.1, 9.5, 9.8], "bonds_at_the_saddle": "H–H 0.77 Å", "log10_prefactor": 11.3}], "CO*": [{"step": "CO* → CO(g)", "values": "as above"}, {"step": "CO* → C* + O*", "rev-vdW-DF2": [1.5, 2.81, -17.1, -12.0, -8.4], "r²SCAN+rVV10": [1.54, 3.0, -19.1, -13.7, -9.8], "optB88-vdW": [1.4, 2.82, -17.2, -12.1, -8.5], "RPBE": [2.09, 3.19, -21.1, -15.4, -11.3], "bonds_at_the_saddle": "C–O 1.79 Å", "log10_prefactor": 12.7}], "CH3*": [{"step": "CH3* → CH2* + H*", "rev-vdW-DF2": [-0.05, 0.48, 8.1, 8.8, 9.3], "r²SCAN+rVV10": [-0.17, 0.39, 9.1, 9.6, 10.0], "optB88-vdW": [0.07, 0.62, 6.6, 7.6, 8.2], "RPBE": [0.08, 0.59, 7.0, 7.8, 8.5], "bonds_at_the_saddle": "C–H 1.55 Å", "log10_prefactor": 13.0}, {"step": "CH3* → CH3(g)", "rev-vdW-DF2": [2.04, 2.04, -4.9, -1.3, 1.1], "r²SCAN+rVV10": [1.93, 1.93, -3.6, -0.3, 2.0], "optB88-vdW": [1.99, 1.99, -4.3, -0.9, 1.5], "RPBE": [1.58, 1.58, 0.1, 2.8, 4.6], "log10_prefactor": 16.6}]}, "the_precursor_alone": {"about": "One dose and purge of the precursor on the clean face at 400 °C, in rev-vdW-DF2's simulation.", "gases_given_off_less_taken_up_per_nm2": {"CO(g)": 490, "IrCl(CO)3(g)": -160, "Cl2(g)": 66, "AlCl3(g)": 7.5}, "left_on_each_nm2": {"Cl*": 7.8, "Ir*": 0.068}, "doubt": "For its gases to leave at 400 °C, the model's crowding has to weaken their binding: Cl2's by at least 1.6 eV. On a real face they may stay, or react in another way.", "one_of_its_routes": "IrCl(CO)3(g) → Ir(s) + 1/2 Cl2(g) + 3 CO(g)", "steps": [{"step": "IrCl(CO)3(g) → IrCl(CO)3*", "values": "as above"}, {"step": "IrCl(CO)3* → IrCl(CO)2* + CO*", "note": "In DFT further bonds parted beyond its top.", "rev-vdW-DF2": [-0.76, 0.12, 12.0, 12.2, 12.4], "r²SCAN+rVV10": [-0.87, 0.15, 11.6, 11.9, 12.2], "optB88-vdW": [-0.75, 0.07, 12.5, 12.6, 12.7], "RPBE": [-1.03, 0.0, 13.0, 13.1, 13.1], "bonds_at_the_saddle": "Ir–C 2.97 Å", "log10_prefactor": 13.2}, {"step": "IrCl(CO)2* → IrCl(CO)* + CO*", "rev-vdW-DF2": [-0.68, 0.12, 11.2, 11.5, 11.6], "r²SCAN+rVV10": [-0.74, 0.07, 11.8, 11.9, 12.0], "optB88-vdW": [-0.72, 0.12, 11.3, 11.5, 11.7], "RPBE": [-0.74, 0.11, 11.4, 11.6, 11.7], "bonds_at_the_saddle": "Ir–C 2.59 Å", "log10_prefactor": 12.5}, {"step": "IrCl(CO)* → IrCl* + CO*", "rev-vdW-DF2": [-0.02, 0.98, 2.5, 4.3, 5.5], "r²SCAN+rVV10": [-0.02, 0.96, 2.7, 4.4, 5.7], "optB88-vdW": [-0.02, 1.03, 2.0, 3.8, 5.2], "RPBE": [-0.2, 1.13, 0.9, 3.0, 4.4], "bonds_at_the_saddle": "Ir–C 2.47 Å", "log10_prefactor": 12.9}, {"step": "IrCl* → Ir* + Cl*", "rev-vdW-DF2": [0.55, 0.64, 5.7, 6.9, 7.7], "r²SCAN+rVV10": [0.6, 0.66, 5.5, 6.7, 7.6], "optB88-vdW": [0.54, 0.64, 5.7, 6.9, 7.7], "RPBE": [0.74, 0.83, 3.7, 5.2, 6.3], "bonds_at_the_saddle": "Ir–Cl 3.01 Å", "log10_prefactor": 12.5}, {"step": "CO* → CO(g)", "times": "3", "values": "as above"}, {"step": "2 Cl* → Cl2(g)", "times": "1/2", "note": "No minimum was found for Cl2*, whose pieces stand for it.", "rev-vdW-DF2": [3.77, 3.77, -24.6, -17.7, -12.9], "r²SCAN+rVV10": [4.15, 4.15, -28.6, -21.0, -15.7], "optB88-vdW": [3.78, 3.78, -24.7, -17.8, -13.0], "RPBE": [2.97, 2.97, -16.0, -10.7, -6.9], "log10_prefactor": 15.4}, {"step": "Ir* → Ir(s)", "values": "as above"}]}, "by_thermodynamics": {"about": "Each reactant's most favourable overall reaction by itself or with the film, whatever its rate, among the calculated solids and this network's gases, by rev-vdW-DF2's free energy at 300 °C.", "IrCl(CO)3": {"reaction": "7/3 IrAl(s) + IrCl(CO)3(g) → Al2O3(s) + 1/3 AlCl3(s) + 10/3 Ir(s) + 3 C(s)", "electronic energy, and free energy at 200, 300 and 400 °C with each gas at 1 bar, in eV": {"rev-vdW-DF2": [-9.24, -7.57, -7.24, -6.91], "r²SCAN+rVV10": [-9.87, -8.2, -7.87, -7.54], "optB88-vdW": [-9.68, -8.01, -7.68, -7.35], "RPBE": [-5.72, -4.05, -3.72, -3.39]}, "agreement": "The functionals agree on the sign at 300 °C, where they differ by up to 4.15 eV, or 63% of its mean size."}, "Al(CH3)3": {"reaction": "1/2 IrAl(s) + Al(CH3)3(g) → 1/2 IrAl3(s) + 3/4 C(s) + 9/4 CH4(g)", "electronic energy, and free energy at 200, 300 and 400 °C with each gas at 1 bar, in eV": {"rev-vdW-DF2": [-1.64, -1.99, -2.07, -2.14], "r²SCAN+rVV10": [-1.73, -2.08, -2.16, -2.23], "optB88-vdW": [-1.52, -1.87, -1.94, -2.01], "RPBE": [-1.53, -1.87, -1.95, -2.02]}, "agreement": "The functionals agree on the sign at 300 °C, where they differ by up to 0.22 eV, or 11% of its mean size."}, "H2": "none"}, "decomposition_in_the_gas": {"method": "Single points in Gaussian bases in our DFT code, on PBE0-D3(BJ) structures, for the single steps that a search with the learned potential OrbMol-v2 found likeliest. Saddles have transition-state theory's rates, and bonds that break without one a ceiling, from rejoining at every collision. The rates are for 10 Pa of the vapour in 100 Pa of N2, and are forward ones alone, so less is lost where the products rejoin. Surfaces, chains and routes of several steps aren't counted, and can be far faster. Against 5 measured rates of silanes' and aluminium alkyls' eliminations at high pressure, the rates were off by a mean factor of 18.1 in ωB97M-V, 19.8 in PBE0-D3(BJ) and 86.0 in r²SCAN-D4. As free-energy barriers, in ωB97M-V, 8 differences between them of over 0.2 eV (0.68 on average) were 29% off, and 100% had the right sign. So ωB97M-V missed our pass mark (tenfold, with differences under 50% off and 85% right in sign). No transition metal's rate was checked, nor the slowing at low pressure. These rates aren't in the simulation.", "IrCl(CO)3": {"fastest_at_400_°C": "IrCl(CO)3 → IrCl(CO)2 + CO", "log10 of a ceiling on the calculated channels' forward rate per second at 200, 300 and 400 °C": {"ωB97M-V": [0.7, 2.7, 3.9], "PBE0-D3(BJ)": [-0.1, 2.1, 3.5], "r²SCAN-D4": [0.0, 2.2, 3.6], "ωB97M(2)": [0.2, 2.4, 3.7], "CCSD(T)": [1.0, 2.9, 4.1]}}, "Al(CH3)3": {"fastest_at_400_°C": "Al(CH3)3 → Al(CH3)2 + CH3", "log10 of a ceiling on the calculated channels' forward rate per second at 200, 300 and 400 °C": {"ωB97M-V": [-21.6, -14.8, -9.9], "PBE0-D3(BJ)": [-18.9, -12.6, -8.1], "r²SCAN-D4": [-17.6, -11.4, -7.1], "ωB97M(2)": [-21.1, -14.3, -9.6], "CCSD(T)": [-20.3, -13.7, -9.0]}}, "H2": {"fastest_at_400_°C": "H2 → 2 H", "log10 of a ceiling on the calculated channels' forward rate per second at 200, 300 and 400 °C": {"ωB97M-V": [-39.8, -31.6, -25.8], "PBE0-D3(BJ)": [-38.0, -30.1, -24.5], "r²SCAN-D4": [-39.4, -31.3, -25.6], "ωB97M(2)": [-39.8, -31.6, -25.8], "CCSD(T)": [-40.2, -31.9, -26.1]}}}}, "simulated_growth": {"about": "Simulated every 25 °C. Growth is the metal's atoms a nm² in the last cycle, and counts from 0.15. It's unlimited, as in chemical vapour deposition, if it's over 30 or if a dose of the precursor by itself still deposits over a quarter as much after 200 to 1,900 s of it, on the shared steps, which lack any traps or routes that this cycle's add. That deposit may then still be changing, by tenfold or more. What one reactant deposits otherwise is named at about that share, and etching is a net loss of the metal. Such rates assume an endless supply of gas. Self-limited growth needn't be saturated, since the cycle may clear the residues that stop a reactant by itself. A window is where growth is self-limited, the metal's share of the deposit is within 9 at.% of the film's, the precursor doesn't go on depositing with its residues, and no foreign solid is named. One is named only if it's favoured at the end of every dose (in unlimited growth, of the precursor's), among the elements and the incomplete set of compounds, nearly all binary, that were calculated. The face also has to hold over one atom a nm² of each of its foreign elements, even if only in whole ligands, so a solid may be favoured within a window too. Of several, the one that gains most for each of its atoms is named, though another may be more stable. Where the cycles swing, and no solid passes that test in all of them, one that passes it in over half of them is named. All four functionals put every checked deposition from a halide, a carbonyl or RuO4 too far uphill, by about half of its enthalpy's mean size, so a lack of growth, or etching, may be false even where they agree.", "doubt": "Any metal from the precursor by itself grows at this compound face's rates, though it would soon cover the face, so such growth may be false. The precursor's carbon has no sink in the model's main runs, so any that stays shuts the face, and limits the growth by assumption. A lack of deposition by the precursor alone, or a window's upper end, is therefore no sign that it's stable. In the other limit, if its carbon can also become graphite with no barrier, which may be too easy, the precursor alone first goes on depositing at 250 °C in rev-vdW-DF2. Only bare C atoms and chains become graphite, so any other fragments can jam the face, and delay that by over 100 K. IrCl3 (which is assumed to be as volatile as IrI3) leaves as fast as its vapour pressure in the model allows at 575 to 650 °C in r²SCAN+rVV10. That rate is an upper bound, and the pressure can be several powers of ten off, so any etching, onset or end of growth there is unsure. Growth counts as self-limited at 275 °C in r²SCAN+rVV10, though it's unlimited at a lower temperature. Only thresholds tell the two apart, so it may still rise in step with the dose. At 225 and 300 °C in rev-vdW-DF2; 350 °C in optB88-vdW the cycles don't settle, but swing, and their mean is given. Such swings need the model's uniform layer, and may not be real. In rev-vdW-DF2 at 225 to 400 °C a dose converts or removes nearly all of the main solid in the one layer within reach, so with a deeper reach it might go on. Near or below the simulated amounts of Cl*, DFT's layers rebuild the face or react, so their saturation is unsure, and a real face may go on reacting.", "rev-vdW-DF2": {"outcomes": {"50 °C": "no growth of IrAl", "75 °C": "no growth of IrAl, with solid Al2O3 favoured", "100 °C": "self-limited growth, with solid Al2O3 favoured", "125 to 150 °C": "self-limited growth, off the film's composition, with solid Al2O3 favoured", "175 to 200 °C": "self-limited growth, off the film's composition", "225 to 250 °C": "unlimited growth; a dose converts or removes nearly all of the main solid within reach, so the amounts may depend on that assumed depth", "275 to 350 °C": "unlimited growth, off the film's composition; a dose converts or removes nearly all of the main solid within reach, so the amounts may depend on that assumed depth", "375 to 450 °C": "unlimited growth, off the film's composition; a dose converts or removes nearly all of the main solid within reach, so the amounts may depend on that assumed depth; the co-reactant by itself, from the clean face, goes on depositing its own metal", "475 to 625 °C": "unlimited growth, off the film's composition", "650 °C": "unlimited growth"}, "°C": [100, 150, 200, 250, 300, 350, 400], "Ir in a cycle": [0.38, 7.7, 26, 66, 84, 120, 230], "Al in a cycle": [0.38, 0.39, 0.22, 86, 250, 380, 820], "Ir from the precursor alone, with no sink for its carbon": [0, 0, 0.035, 0.45, 4.0, 26, 130], "Ir from the precursor alone, if its residues can form solids, and its carbon graphite, with no barrier": [0, 0, 0.035, 0.45, 4.0, 26, 130], "atoms from Al(CH3)3 alone, in one dose after a long exposure of the clean face": [0, 0, 0, 0.075, 1.4, 14, 110], "where_the_layer_swings_from_cycle_to_cycle_so_that_the_last_ones'_mean_is_given": "225 and 300 °C", "C left in broken ligands by its first dose": [0, 0, 0, 0, 0, 0, 0], "at_75_°C_where_the_cycles_give_no_growth": {"left_on_each_nm2": {"H*": 7.9, "Al(CH3)*": 3.8, "Ir(CO)2*": 3.7, "AlCl*": 2.7}, "most_limiting_step": "The face is still slowly filling with Cl, of which the doses remove less than they bring."}}, "r²SCAN+rVV10": {"outcomes": {"50 to 75 °C": "no growth of IrAl", "100 °C": "no growth of IrAl, with solid Al2O3 favoured", "125 °C": "self-limited growth, with solid Al2O3 favoured", "150 to 175 °C": "self-limited growth, off the film's composition, with solid Al2O3 favoured", "200 to 250 °C": "unlimited growth, off the film's composition", "275 °C": "self-limited growth, off the film's composition", "300 °C": "unlimited growth; a dose converts or removes nearly all of the main solid within reach, so the amounts may depend on that assumed depth", "325 to 475 °C": "unlimited growth, off the film's composition; a dose converts or removes nearly all of the main solid within reach, so the amounts may depend on that assumed depth", "500 to 575 °C": "unlimited growth, off the film's composition", "600 to 650 °C": "unlimited growth, off the film's composition; the co-reactant by itself, from the clean face, goes on depositing its own metal"}, "°C": [100, 150, 200, 250, 300, 350, 400], "Ir in a cycle": [0.11, 4.5, 31, 32, 73, 93, 220], "Al in a cycle": [0.11, 2.3, 0, 0.12, 94, 260, 660], "Ir from the precursor alone, with no sink for its carbon": [0, 0.011, 0.023, 0.34, 3.9, 24, 120], "Ir from the precursor alone, if its residues can form solids, and its carbon graphite, with no barrier": [0, 0.011, 0.023, 0.34, 3.9, 24, 120], "atoms from Al(CH3)3 alone, in one dose after a long exposure of the clean face": [0, 0, 0, 0, 0, 0.17, 1.8], "where_the_layer_swings_from_cycle_to_cycle_so_that_the_last_ones'_mean_is_given": "150 °C", "C left in broken ligands by its first dose": [0, 0, 0, 0, 0, 0, 0], "at_100_°C_where_the_cycles_give_no_growth": {"left_on_each_nm2": {"H*": 13, "AlHCl*": 4.3, "Ir(CO)2*": 3.6, "AlCl*": 3.0}, "most_limiting_step": "Ir(CO)* → Ir* + CO*, in the dose and purge of Al(CH3)3. Its barrier on the bare face is 0.62 eV. Made ten times faster both ways, it raises the growth a few cycles later from 0.11 to 0.34, the most of 15 tried that pile up no residue. Over the last 20 of 200 more cycles the mean growth is 0.34 with that haste, and 0.11 without. It makes a bare adatom, which real growth may not need."}}, "optB88-vdW": {"outcomes": {"50 °C": "no growth of IrAl", "75 °C": "no growth of IrAl, with solid Al2O3 favoured", "100 to 150 °C": "self-limited growth, off the film's composition, with solid Al2O3 favoured", "175 to 325 °C": "self-limited growth, off the film's composition", "350 to 450 °C": "unlimited growth; a dose converts or removes nearly all of the main solid within reach, so the amounts may depend on that assumed depth", "475 to 500 °C": "unlimited growth", "525 to 650 °C": "unlimited growth, off the film's composition"}, "°C": [100, 150, 200, 250, 300, 350, 400], "Ir in a cycle": [0.29, 7.3, 24, 18, 25, 52, 110], "Al in a cycle": [0.011, 0.26, 0.027, 4.7, 1.9, 53, 120], "Ir from the precursor alone, with no sink for its carbon": [0, 0, 0.016, 0.14, 1.5, 11, 61], "Ir from the precursor alone, if its residues can form solids, and its carbon graphite, with no barrier": [0, 0, 0.016, 0.14, 1.5, 11, 61], "where_the_layer_swings_from_cycle_to_cycle_so_that_the_last_ones'_mean_is_given": "350 °C", "C left in broken ligands by its first dose": [0, 0, 0, 0, 0, 0, 0], "at_75_°C_where_the_cycles_give_no_growth": {"left_on_each_nm2": {"Al(CH3)*": 6.4, "H*": 5.7, "Ir(CO)2*": 3.8, "AlH(CH3)*": 0.086}, "most_limiting_step": "Ir(CO)* → Ir* + CO*, in the dose and purge of IrCl(CO)3. Its barrier on the bare face is 0.73 eV. Made ten times faster both ways, it raises the growth a few cycles later from 0.02 to 0.047, the most of 13 tried that pile up no residue. Over the last 20 of 200 more cycles the mean growth is 0.047 with that haste, and 0.02 without. It makes a bare adatom, which real growth may not need."}}, "RPBE": {"outcomes": {"50 to 75 °C": "no growth of IrAl", "100 to 350 °C": "self-limited growth, off the film's composition", "375 to 475 °C": "unlimited growth, off the film's composition", "500 to 525 °C": "unlimited growth, off the film's composition; a dose converts or removes nearly all of the main solid within reach, so the amounts may depend on that assumed depth", "550 to 575 °C": "unlimited growth; a dose converts or removes nearly all of the main solid within reach, so the amounts may depend on that assumed depth", "600 to 650 °C": "unlimited growth, off the film's composition"}, "°C": [100, 150, 200, 250, 300, 350, 400], "Ir in a cycle": [0.38, 6.3, 20, 22, 24, 29, 35], "Al in a cycle": [0, 0, 0, 0, 0, 0.084, 1.1], "Ir from the precursor alone, with no sink for its carbon": [0.019, 0.015, 0.24, 0.75, 1.8, 4.7, 13], "Ir from the precursor alone, if its residues can form solids, and its carbon graphite, with no barrier": [0.019, 0.015, 0.24, 0.75, 1.8, 4.7, 13], "C left in broken ligands by its first dose": [0, 0, 0, 0, 0, 0, 0], "at_75_°C_where_the_cycles_give_no_growth": {"left_on_each_nm2": {"Al(CH3)*": 5.8, "Ir(CO)2*": 3.7, "H*": 2.6}, "most_limiting_step": "Ir(CO)* → Ir* + CO*, in the dose and purge of Al(CH3)3. Its barrier on the bare face is 0.85 eV. Made ten times faster both ways, it raises the growth a few cycles later from 0.03 to 0.092, the most of 16 tried that pile up no residue. Over the last 20 of 200 more cycles the mean growth is 0.092 with that haste, and 0.03 without. It makes a bare adatom, which real growth may not need."}}, "rev-vdW-DF2, if every adsorbate crowds every other": {"50 to 75 °C": "no growth of IrAl", "100 to 125 °C": "self-limited growth, off the film's composition, with solid Al2O3 favoured", "150 to 300 °C": "self-limited growth, off the film's composition", "325 to 350 °C": "unlimited growth, off the film's composition", "375 to 425 °C": "unlimited growth", "450 to 650 °C": "unlimited growth, off the film's composition"}, "rev-vdW-DF2, if a metal atom can join or leave the film with one halogen, as at a kink": {"50 °C": "no growth of IrAl", "75 °C": "no growth of IrAl, with solid Al2O3 favoured", "100 °C": "self-limited growth, with solid Al2O3 favoured", "125 to 150 °C": "self-limited growth, off the film's composition, with solid Al2O3 favoured", "175 to 200 °C": "self-limited growth, off the film's composition", "225 to 250 °C": "unlimited growth; a dose converts or removes nearly all of the main solid within reach, so the amounts may depend on that assumed depth", "275 to 350 °C": "unlimited growth, off the film's composition; a dose converts or removes nearly all of the main solid within reach, so the amounts may depend on that assumed depth", "375 to 450 °C": "unlimited growth, off the film's composition; a dose converts or removes nearly all of the main solid within reach, so the amounts may depend on that assumed depth; the co-reactant by itself, from the clean face, goes on depositing its own metal", "475 to 625 °C": "unlimited growth, off the film's composition", "650 °C": "unlimited growth"}}, "one_simulated_cycle": {"about": "Cycle 33 of rev-vdW-DF2's simulation at 150 °C, on each nm². Only the largest amounts are given.", "doses": [{"dose": "IrCl(CO)3", "gases_given_off_less_taken_up": {"CO(g)": 21, "IrCl(CO)3(g)": -7.7, "Al(CH3)2Cl(g)": 1.5, "CH4(g)": 1.2, "H2(g)": 1.2, "Al(CH3)Cl2(g)": 0.89, "C2H2(g)": 0.23}, "left_after_its_purge": {"AlCl*": 4.1, "H*": 2.2, "Ir(CO)2*": 2.2, "CO*": 1.8, "C2H2*": 0.67, "AlCl2*": 0.14}, "change_in_solids": {"Ir(s)": 5.0, "IrAl(s)": 0.39}}, {"dose": "Al(CH3)3", "gases_given_off_less_taken_up": {"Al(CH3)3(g)": -6.5, "Al(CH3)2Cl(g)": 2.9, "CH4(g)": 2.8, "CO(g)": 2.3, "H2(g)": 2.1, "Al(CH3)Cl2(g)": 0.71, "C2H2(g)": 0.017}, "left_after_its_purge": {"Al(CH3)*": 7.0, "CO*": 3.2, "C2H2*": 2.2, "H*": 1.2, "Ir(CO)2*": 0.37}, "change_in_solids": {"Ir(s)": 1.9}}, {"dose": "H2", "gases_given_off_less_taken_up": {"H2(g)": -2.7, "C2H4(g)": 2.2}, "left_after_its_purge": {"Al(CH3)*": 7.0, "CO*": 4.0, "H*": 2.2}, "change_in_solids": {"Ir(s)": 0.38}}]}, "simulated_window_up_to_400_°C": {"rev-vdW-DF2": "none", "r²SCAN+rVV10": "none", "optB88-vdW": "none", "RPBE": "none", "agreement": "No functional has one.", "rev-vdW-DF2, if every adsorbate crowds every other": "none", "rev-vdW-DF2, if the steps whose tops weren't found have no barrier": "none", "rev-vdW-DF2, if a metal atom can join or leave the film with one halogen, as at a kink": "none", "self-limited growth, without the window's other conditions": {"rev-vdW-DF2": "100 to 200 °C", "r²SCAN+rVV10": "125 to 175 and 275 °C", "optB88-vdW": "100 to 325 °C", "RPBE": "100 to 350 °C"}}}